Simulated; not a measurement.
{"material": "amorphous Ti₀.₇Hf₀.₃O₂ on Ge", "family": "amorphous insulators on silicon, germanium and other cubic channels", "design": {"channel": "Ge", "host": "Ti", "guest": "Hf", "share": 0.3, "nitrogen": 0}, "what": "one cell of amorphous Ti₀.₇Hf₀.₃O₂", "formula": "Hf10Ti24O68", "method": "Quenched from the melt with the learned potential PET-MAD, which also gave the vibrations, and relaxed with its cell in r²SCAN (our DFT code). The gap with vibrations is from one snapshot, so its difference from the gap at rest is noisy. A gap is at Γ. It passes over one filled level for every 20 anions, and up to as many empty ones that are spread over fewer than ten atoms. The number of empty levels that are passed over is 3 in r²SCAN, 2 in HSE06, and in dielectric-dependent PBE0 2 at rest and 3 in the snapshot. So those four gaps may not all end on the same level. With 2 empty levels passed over in each, and the same filled ones, the gaps would be 3.44, 4.65, 5.24 and 5.13 eV. Our DFT code is version 0.2.0, and VASP is version 6.6.1, in our patched build r10. PET-MAD gives forces in two ways, as the gradient of its energy and by a quicker direct prediction, which needn't agree with it. This cell was quenched with the gradient, and the glasses in the method's own check against measurements with the direct forces. The optical permittivity is from r²SCAN in VASP.", "check_against_measurements": {"summary": "This method failed its check, against internal photoemission from one group on 12 channels and photoemission from seven groups on silicon. Between channels, a change in the insulator's conduction edge over the channel's valence edge was 0.68 eV off (root mean square), where 0.5 was allowed and predicting no change gives 0.70. A change of insulator was 0.69 eV off for electrons, against 0.64, and 0.87 for holes, against 0.92. Without silica, both were about twice as far off as predicting no change. Against internal photoemission, the conduction edges of insulators other than silica lay 0.5 eV too low on silicon, on average, and 0.5 eV too high on germanium. Barriers for holes were 0.7 eV too high on average, and Al₂O₃'s and HfO₂'s on silicon 0.9 to 2.3 eV too high. Nine of the alloy channels weren't compared, SiGe among them. The channel's gap, which the barrier for electrons subtracts, is unchecked, as are the density, the permittivity and the bonds.", "properties": {}}, "caveats": ["By our own rule, a cell is partly crystallised if its cations' strongest Bragg peak is over half a perfect crystal's. Glassy ones have 0.15 to 0.4 of it, and some lie between.", "The hybrid's gaps of these glasses can miss those of real films by about 2 eV either way. Silica's is 9.9 eV against a measured 8.9 (Afanas'ev and Stesmans, 2000)."], "quench_ps": 13.8, "partly_crystallised": false, "density_g_cm3": 4.709, "optical_permittivity_zz": 4.317, "gap_ev": {"r2scan": 3.543, "hse06": 4.654, "dielectric_dependent_pbe0": 5.244, "dielectric_dependent_pbe0_with_vibrations": 5.174}, "cations": {"Hf": {"anions_around": 6.1, "median_bond_angstrom": 2.093}, "Ti": {"anions_around": 5.333, "median_bond_angstrom": 1.898}}, "largest_force_left_ev_angstrom": 0.039, "structure_from_learned_potential": {"lattice_angstrom": [[11.231, 0.0, 0.0], [0.0, 11.231, 0.0], [0.0, 0.0, 11.231]], "sites_fractional": [["O", 0.6085, 0.8062, 0.0307], ["Hf", 0.1324, 0.6083, 0.3851], ["Ti", 0.55, 0.8763, 0.6646], ["O", 0.153, 0.5462, 0.8304], ["Hf", 0.8985, 0.8927, 0.3844], ["O", 0.0468, 0.6718, 0.218], ["O", 0.537, 0.663, 0.3695], ["Hf", 0.7893, 0.1578, 0.9608], ["O", 0.8804, 0.6217, 0.6537], ["O", 0.0914, 0.1054, 0.7484], ["Ti", 0.0621, 0.1008, 0.9121], ["O", 0.4984, 0.8919, 0.8145], ["O", 0.7204, 0.2871, 0.8486], ["O", 0.4591, 0.0303, 0.0304], ["O", 0.8612, 0.2065, 0.3767], ["Ti", 0.572, 0.9522, 0.9518], ["O", 0.5262, 0.6049, 0.8736], ["O", 0.4125, 0.2723, 0.9337], ["Ti", 0.7631, 0.4475, 0.829], ["O", 0.1735, 0.767, 0.99], ["O", 0.226, 0.1051, 0.9573], ["Ti", 0.9306, 0.617, 0.1216], ["O", 0.2807, 0.7349, 0.4123], ["O", 0.2005, 0.8882, 0.2409], ["O", 0.9167, 0.4326, 0.8099], ["O", 0.0143, 0.5513, 0.0007], ["O", 0.2852, 0.2538, 0.6264], ["O", 0.3787, 0.6631, 0.6435], ["O", 0.7727, 0.2576, 0.1055], ["O", 0.0163, 0.2009, 0.5387], ["Ti", 0.9624, 0.4933, 0.5856], ["Ti", 0.5133, 0.5722, 0.7183], ["Ti", 0.353, 0.1547, 0.0295], ["O", 0.1818, 0.7372, 0.746], ["O", 0.9068, 0.8601, 0.5793], ["O", 0.9733, 0.2353, 0.9494], ["O", 0.5786, 0.563, 0.1479], ["Ti", 0.8563, 0.9167, 0.7648], ["O", 0.0508, 0.7844, 0.4199], ["Ti", 0.1761, 0.3372, 0.2132], ["O", 0.4906, 0.2764, 0.702], ["O", 0.7124, 0.8758, 0.6657], ["O", 0.1025, 0.6295, 0.577], ["O", 0.4057, 0.2922, 0.4187], ["O", 0.7457, 0.5459, 0.956], ["Ti", 0.0386, 0.1766, 0.3728], ["Hf", 0.0796, 0.8504, 0.1229], ["O", 0.8312, 0.3731, 0.5765], ["O", 0.0777, 0.3984, 0.6464], ["Ti", 0.1304, 0.2395, 0.6674], ["Hf", 0.6879, 0.6006, 0.2953], ["O", 0.0407, 0.0168, 0.3729], ["Ti", 0.3557, 0.3109, 0.7883], ["Ti", 0.6191, 0.6338, 0.0163], ["O", 0.6642, 0.2306, 0.5216], ["Ti", 0.229, 0.5909, 0.6844], ["O", 0.1945, 0.4805, 0.2738], ["O", 0.6833, 0.4041, 0.3412], ["Ti", 0.3687, 0.3858, 0.5408], ["Ti", 0.0669, 0.7979, 0.6192], ["O", 0.8962, 0.0405, 0.8666], ["O", 0.5168, 0.0979, 0.337], ["O", 0.1884, 0.3017, 0.8207], ["O", 0.266, 0.5012, 0.5066], ["Ti", 0.4324, 0.7114, 0.4812], ["Hf", 0.7655, 0.7219, 0.569], ["O", 0.7274, 0.5633, 0.4808], ["O", 0.4735, 0.8606, 0.5135], ["Hf", 0.6346, 0.1787, 0.7145], ["O", 0.0129, 0.2879, 0.2358], ["Ti", 0.3584, 0.1582, 0.3403], ["Hf", 0.8307, 0.3312, 0.2464], ["O", 0.9902, 0.5044, 0.4297], ["Hf", 0.0677, 0.4014, 0.9138], ["Ti", 0.8477, 0.2135, 0.5442], ["Ti", 0.6164, 0.0761, 0.457], ["O", 0.1657, 0.3597, 0.0569], ["O", 0.9473, 0.7577, 0.014], ["O", 0.657, 0.4788, 0.7051], ["O", 0.3198, 0.2118, 0.1833], ["Ti", 0.201, 0.8962, 0.4028], ["O", 0.7199, 0.0144, 0.0532], ["O", 0.7748, 0.8451, 0.879], ["Ti", 0.6651, 0.4193, 0.5077], ["O", 0.1682, 0.904, 0.574], ["O", 0.3619, 0.4655, 0.7308], ["O", 0.7503, 0.0, 0.4213], ["O", 0.5116, 0.4722, 0.54], ["Hf", 0.7947, 0.8524, 0.0608], ["O", 0.5902, 0.6999, 0.6318], ["O", 0.1889, 0.231, 0.3599], ["O", 0.2976, 0.0276, 0.4105], ["O", 0.6431, 0.0772, 0.8581], ["O", 0.7654, 0.6951, 0.1469], ["O", 0.0424, 0.9958, 0.0355], ["O", 0.9916, 0.8214, 0.7831], ["Ti", 0.0811, 0.6995, 0.8875], ["O", 0.9078, 0.8884, 0.2057], ["O", 0.8062, 0.119, 0.6648], ["O", 0.8517, 0.5047, 0.2158], ["O", 0.5591, 0.0432, 0.6135], ["O", 0.7841, 0.7507, 0.3893]]}, "structure_after_r2scan": {"lattice_angstrom": [[11.244, 0.199, -0.062], [0.199, 11.296, -0.0], [-0.062, -0.0, 11.17]], "sites_fractional": [["O", 0.6114, 0.8112, 0.0265], ["Hf", 0.134, 0.6044, 0.3891], ["Ti", 0.5481, 0.8853, 0.6599], ["O", 0.1441, 0.5412, 0.8261], ["Hf", 0.9007, 0.8908, 0.3838], ["O", 0.0468, 0.6662, 0.2191], ["O", 0.5426, 0.6741, 0.3714], ["Hf", 0.7865, 0.1594, 0.9604], ["O", 0.8782, 0.6231, 0.6584], ["O", 0.0925, 0.108, 0.751], ["Ti", 0.0602, 0.0966, 0.9134], ["O", 0.4998, 0.9011, 0.8104], ["O", 0.7188, 0.2902, 0.8462], ["O", 0.4572, 0.03, 0.0316], ["O", 0.8607, 0.2081, 0.3761], ["Ti", 0.5737, 0.9579, 0.949], ["O", 0.5297, 0.6115, 0.8736], ["O", 0.4169, 0.2642, 0.9298], ["Ti", 0.7607, 0.4493, 0.8305], ["O", 0.1736, 0.75, 0.9926], ["O", 0.2223, 0.1099, 0.9625], ["Ti", 0.9301, 0.6141, 0.1221], ["O", 0.2807, 0.7272, 0.4168], ["O", 0.1999, 0.8779, 0.2421], ["O", 0.9129, 0.429, 0.8106], ["O", 0.012, 0.5453, 0.0018], ["O", 0.2876, 0.2521, 0.6287], ["O", 0.3772, 0.6596, 0.6436], ["O", 0.7721, 0.2586, 0.1063], ["O", 0.0176, 0.1956, 0.538], ["Ti", 0.9595, 0.4954, 0.5848], ["Ti", 0.5129, 0.5767, 0.719], ["Ti", 0.3516, 0.156, 0.0307], ["O", 0.1817, 0.7333, 0.748], ["O", 0.906, 0.8582, 0.5783], ["O", 0.9731, 0.2335, 0.9521], ["O", 0.5813, 0.5718, 0.1489], ["Ti", 0.8547, 0.9198, 0.762], ["O", 0.0532, 0.782, 0.421], ["Ti", 0.1759, 0.3332, 0.2161], ["O", 0.4894, 0.2867, 0.6888], ["O", 0.7108, 0.8788, 0.6604], ["O", 0.0993, 0.6272, 0.5798], ["O", 0.4063, 0.2855, 0.4205], ["O", 0.7495, 0.5468, 0.9601], ["Ti", 0.0386, 0.1727, 0.3718], ["Hf", 0.081, 0.8403, 0.1225], ["O", 0.8327, 0.375, 0.5747], ["O", 0.0715, 0.3919, 0.6438], ["Ti", 0.1326, 0.238, 0.6669], ["Hf", 0.6916, 0.6068, 0.2956], ["O", 0.0397, 0.014, 0.3704], ["Ti", 0.3557, 0.3132, 0.7884], ["Ti", 0.6218, 0.6396, 0.0168], ["O", 0.665, 0.2394, 0.5193], ["Ti", 0.23, 0.5867, 0.6859], ["O", 0.1964, 0.4733, 0.2792], ["O", 0.6843, 0.4108, 0.3402], ["Ti", 0.3775, 0.3789, 0.5439], ["Ti", 0.0672, 0.7967, 0.6199], ["O", 0.8941, 0.0423, 0.866], ["O", 0.5161, 0.092, 0.3354], ["O", 0.1916, 0.3039, 0.8192], ["O", 0.2635, 0.493, 0.5188], ["Ti", 0.4354, 0.7115, 0.4855], ["Hf", 0.7644, 0.7244, 0.5688], ["O", 0.7301, 0.5669, 0.4812], ["O", 0.4566, 0.8623, 0.5208], ["Hf", 0.6338, 0.1853, 0.7119], ["O", 0.0122, 0.2887, 0.2374], ["Ti", 0.3574, 0.1511, 0.3425], ["Hf", 0.8304, 0.3337, 0.2461], ["O", 0.9895, 0.5084, 0.429], ["Hf", 0.0659, 0.3969, 0.9145], ["Ti", 0.8504, 0.2159, 0.5445], ["Ti", 0.6226, 0.087, 0.453], ["O", 0.1674, 0.355, 0.058], ["O", 0.9465, 0.7537, 0.0113], ["O", 0.6574, 0.481, 0.7015], ["O", 0.3214, 0.2106, 0.1867], ["Ti", 0.203, 0.89, 0.4037], ["O", 0.72, 0.0165, 0.0505], ["O", 0.7727, 0.8519, 0.8757], ["Ti", 0.6661, 0.4253, 0.5068], ["O", 0.1637, 0.9035, 0.5746], ["O", 0.3653, 0.4696, 0.7435], ["O", 0.7547, 0.0038, 0.4198], ["O", 0.5097, 0.4777, 0.5357], ["Hf", 0.7961, 0.853, 0.0591], ["O", 0.5876, 0.705, 0.6312], ["O", 0.1881, 0.2249, 0.3616], ["O", 0.2968, 0.0204, 0.4068], ["O", 0.6384, 0.0854, 0.8568], ["O", 0.7666, 0.6981, 0.1467], ["O", 0.0472, 0.9847, 0.0306], ["O", 0.9906, 0.8221, 0.7836], ["Ti", 0.0779, 0.6941, 0.8867], ["O", 0.9103, 0.8856, 0.2037], ["O", 0.8037, 0.1204, 0.6622], ["O", 0.8519, 0.5053, 0.2161], ["O", 0.5619, 0.0511, 0.6059], ["O", 0.7869, 0.7532, 0.3891]]}, "run_times": ["r²SCAN and HSE06 on the channel's crystal in our DFT code (8 atoms): 44 s on 16 vCPUs (Intel Xeon).", "melt and quench of the insulator on the channel with PET-MAD, 10 runs (233 atoms): 431 to 1,116 s each on 16 vCPUs (AMD EPYC, Intel Xeon).", "r²SCAN relaxation of the stack in our DFT code, 10 runs (233 atoms): 306 to 516 s each on 16 vCPUs (AMD EPYC, Intel Xeon).", "melt, quench and vibrations of the glass with PET-MAD, on its energy's gradient, 6 runs (102 atoms): 4,078 to 4,319 s each on 4 vCPUs (AMD EPYC).", "r²SCAN relaxation of the glass in our DFT code, 6 runs (102 atoms): 180 to 432 s each on 16 vCPUs (AMD EPYC).", "levels of the glass in our DFT code, once with HSE06 and twice with dielectric-dependent PBE0, 6 runs (102 atoms): 377 to 1,117 s each on 16 vCPUs (AMD EPYC, Intel Xeon)."]}